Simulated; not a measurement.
{"property": "adsorption energy", "adsorbate": "Al(NMe2)3", "adsorbate_name": "tris(dimethylamido)aluminium", "adsorbate_formula": "C6H18AlN3", "surface": "bare Ir(111)", "series": ["Adsorption of compounds of Al on bare Ir(111), changing the ligands", "Adsorption of Al(NMe2)3 on the close-packed faces of bare metals, changing the metal"], "definition": "The energy of the slab with one adsorbate, less those of the relaxed clean slab and the free adsorbate, so that a negative one means binding. It has no zero-point, thermal or spin–orbit term.", "method": "Plane-wave PAW DFT, with a dipole correction and Gaussian smearing of 0.2 eV, extrapolated to none. r²SCAN+rVV10 relaxed the slabs at a cutoff of 570 eV with a shifted 2×2 mesh, and their energies are single points with a shifted 3×3 mesh. rev-vdW-DF2 and vdW-DF2 each relaxed the lowest structure and its references again, with no search of its own (so a looser form may be lower in it) and with the slab scaled to its own lattice, at 510 eV (570 for vdW-DF2). The free adsorbate is in a box, at Γ with 0.01 eV of smearing, relaxed from a conformer that the learned potential OrbMol chose. The DFT code's cutoffs are the middle of a smooth edge, and its single points have its search for lower electronic states. The slab's runs have no spin.", "slab": "The slab was cut from the bulk crystal, with 4 atomic layers. The lowest 2 are held at the bulk's places. Its cell has 64 Ir, and one adsorbate on one side, which is 0.98 per nm².", "search": "The learned potential PET-MAD with D3 and another learned potential proposed poses from 240 starts and 48 further moves. DFT took a few steps in 8 trials, and went on to relax 3. The search was for the whole molecule, and didn't look for its reactions, whose products may lie much lower. Starts were put in contact, so a barrier may lie between the gas and a structure here.", "known_errors": "Against 16 measured energies of NH₃ and small organic molecules on Cu, Ag, Au and Pt, r²SCAN+rVV10 failed our check. It missed them by 0.22 eV on average (31% of their mean), always binding too strongly, and changes between like cases by 0.22 eV (42%). The other methods' errors in the energies were 11% in rev-vdW-DF2, 34% in vdW-DF2 and 55% in RPBE (4 cases). None of those adsorbates had Al. Against the RPA on its own structures, on Cu, Ru, Mo and TiN, r²SCAN+rVV10 bound molecules more strongly by 0.42 eV on average (44%, in 38 cases), and atoms and radicals by 0.45 eV (12%, in 17). rev-vdW-DF2 did so by 21% and 13%. In 70 random cases, two searches that were at least as thorough as this one differed by over 0.05 eV in five (by up to 1.2 eV, or about 50%), and in a sixth only one of them found a minimum with the molecule whole. So a lower structure is missed in a few per cent or more. In 25 cases, 1.3 to 2 times the area moved the energy by 0.02 eV on average (1%), and 0.19 at most. On ten metallic faces two more held layers moved CO's and O's energies by 0.06 eV on average (2%), and by 0.13 at most. ", "notes": ["The energies count from a single molecule, but its vapour can be largely dimers or larger clusters, from which it would bind less strongly."], "adsorption_energy_eV": {"r²SCAN+rVV10": -3.92, "rev-vdW-DF2": -3.38, "vdW-DF2": -2.16}, "agreement": "The 3 functionals agree on the sign. They span 1.76 eV, or 45% of r²SCAN+rVV10's value.", "log10_of_the_desorption_rate_per_s": {"about": "Only an estimate, which takes the binding energy for the barrier. Its prefactor of 1e16 per second is assumed, and could be off by two or three powers of ten. Each 0.1 eV of error in the energy is about another, and r²SCAN+rVV10 mostly binds too strongly, so the true rate is probably higher, and may lie outside the range. A reaction may come first.", "150 °C": {"r²SCAN+rVV10": -31, "range_over_the_functionals": [-31, -10]}, "300 °C": {"r²SCAN+rVV10": -18, "range_over_the_functionals": [-18, -3]}}, "in_r²SCAN+rVV10": {"geometry": {"about": "A bond here is a distance within 0.4 Å of the sum of two covalent radii, or 0.3 Å with H.", "binding": "Its Al is bonded to 1 Ir of the surface; 2 of its N are each bonded to 1 Ir of the surface.", "bonds_to_the_surface": {"adsorbate Al (which had bonds to 3 N) to surface Ir": {"ang": [2.5], "bond_index_ICOBI": [0.5]}, "adsorbate N (which had bonds to 2 C and 1 Al) to surface Ir": {"ang": [2.17, 2.17], "bond_index_ICOBI": [0.43, 0.43]}}, "height_of_its_lowest_Al_over_the_outermost_Ir_ang": 2.23, "its_most_changed_bonds_free_and_adsorbed_ang": {"Al–N": [[1.777, 1.933], [1.777, 1.932], [1.777, 1.807]], "C–N": [[1.447, 1.474], [1.447, 1.474], [1.447, 1.468], [1.447, 1.468]]}, "largest_move_in_the_slab_but_for_H_ang": {"Ir": 0.16}, "shortest_distance_to_its_periodic_images_ang": 3.54}, "parts_of_the_energy_eV": {"straining_the_slab": 0.34, "straining_the_adsorbate": 2.39, "between_its_periodic_images_without_the_slab": -0.03, "joining_the_two_in_those_shapes": -6.62}, "rVV10's_term_within_the_whole_eV": -1.15, "bader_charges_e": {"net_on_the_adsorbate's_atoms": 0.59, "at_its_closest_bonds_before_and_after": {"adsorbate Al (which had bonds to 3 N)": [2.46, 2.45], "adsorbate N (which had bonds to 2 C and 1 Al)": [-1.51, -1.27], "surface Ir": [-0.07, -0.6]}}, "dipole_of_the_free_adsorbate_debye": 0.0, "work_function_clean_and_covered_eV": [5.63, 4.22], "d_band_centre_of_the_clean_site_from_the_fermi_level_eV": {"Ir": -2.32}, "structure": {"about": "In Å, from the slab's nearest atom, with z along the outward normal.", "cell_ang": [[10.844, 0.0, 0.0], [-5.422, 9.391, 0.0], [0.0, 0.0, 31.0]], "adsorbate": ["Al 0.33 -1.82 2.10", "C 2.54 -3.03 3.60", "N 1.27 -2.36 3.55", "C 0.75 -2.07 4.86", "H 2.47 -3.99 4.14", "H 2.91 -3.24 2.60", "H 3.30 -2.42 4.12", "H -0.22 -1.56 4.80", "H 1.43 -1.42 5.44", "H 0.60 -2.99 5.46", "C 1.38 0.68 2.69", "N 0.13 0.10 2.16", "C -0.96 0.85 2.79", "H 1.37 0.62 3.79", "H 1.47 1.74 2.39", "H 2.26 0.14 2.33", "H -0.84 1.92 2.60", "H -1.93 0.56 2.39", "H -0.95 0.69 3.88", "C -2.63 -2.04 2.79", "N -1.43 -2.61 2.16", "C -1.31 -3.98 2.69", "H -2.86 -1.06 2.40", "H -2.49 -1.98 3.88", "H -3.50 -2.68 2.59", "H -0.41 -4.47 2.33", "H -2.18 -4.59 2.39", "H -1.27 -3.95 3.79"], "nearest_atoms_of_the_slab": ["Ir 0.00 0.00 0.00", "Ir -1.41 -2.44 0.00", "Ir 1.38 -2.42 -0.09", "Ir 2.74 -0.06 -0.16", "Ir 0.01 -4.78 -0.16", "Ir -2.74 -4.78 -0.16", "Ir 1.35 2.31 -0.16", "Ir -2.75 -0.04 -0.15", "Ir -4.10 -2.42 -0.16", "Ir -1.37 2.32 -0.16", "Ir 4.05 -2.41 -0.15", "Ir 2.70 -4.75 -0.15", "Ir -1.36 -7.11 -0.16", "Ir -4.08 2.29 -0.15", "Ir -5.43 -0.05 -0.15"]}}, "as_the_other_functionals_relaxed_it": {"rev-vdW-DF2": {"lattice_longer_by_percent": 0.6, "bond_from_its_Al_to_Ir_ang": 2.51}, "vdW-DF2": {"lattice_longer_by_percent": 4.0, "bond_from_its_Al_to_Ir_ang": 2.57}}, "orbital_levels_from_the_vacuum_eV": {"about": "An empty level within 1.2 eV of the vacuum is left out.", "r²SCAN+rVV10": {"free_adsorbate": {"highest_filled": -4.85}}}, "runs_below": "They are those on the slab with its adsorbate, and any that ran out of memory. The references' had like inputs, and are left out with their warnings. The first steps were stopped after six on purpose, which the DFT code can call a failure.", "run_times": ["run in the DFT code that needed more memory, 3 runs: 45 to 1,378 s each on 8 vCPUs (AMD EPYC, Intel Xeon).", "relaxations with a learned potential, and not DFT (92 atoms): 52 s on one shared H100.", "search for poses with the learned potential PET-MAD-S 1.6.0 and D3 (92 atoms): 1,265 s on 16 vCPUs (Intel Xeon).", "r²SCAN+rVV10 first steps from several poses in the DFT code, 2 runs (92 atoms): 975 to 1,416 s each on 8 vCPUs (AMD EPYC, Intel Xeon).", "r²SCAN+rVV10 relaxation, 2 runs (92 atoms): 331 to 589 s each on 8 vCPUs (AMD EPYC, Intel Xeon).", "r²SCAN+rVV10 single point, 2 runs (92 atoms): 725 to 1,550 s each on 16 vCPUs (Intel Xeon).", "r²SCAN+rVV10 single point (92 atoms): 1,203 s on 8 vCPUs (Intel Xeon).", "rev-vdW-DF2 relaxation (92 atoms): 214 s on 8 vCPUs (AMD EPYC).", "rev-vdW-DF2 single point (92 atoms): 140 s on 8 vCPUs (AMD EPYC).", "vdW-DF2 relaxation (92 atoms): 606 s on 8 vCPUs (Intel Xeon).", "vdW-DF2 single point (92 atoms): 116 s on 16 vCPUs (Intel Xeon)."]}